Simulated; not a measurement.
{"film": "WSi2", "face": "tetragonal WSi₂(112)", "precursor": "WCl6", "co_reactants": ["SiH3CH3"], "about": "A calculated cycle of thermal atomic layer deposition (ALD), in growth on one face of the film itself, so it says nothing of nucleation on another material. Its values are calculated, and use a measurement only where they say so. The precursor and the process may never have been tried, and volatility wasn't calculated. * marks an adsorbed species, (g) a gas and (s) a solid. Formulas show which atoms are joined, and no multiple bonds.", "caveat": "In rev-vdW-DF2's tests of this slab with Cl, CO and an adatom, a finer k-mesh than the energies' moved an energy of adsorption by up to 0.005 eV (0.3%), a wider cell (where the site was the same) by 0.04 eV (2.4%), and more held layers by 0.09 eV (5.5%), where the percentages are of those energies' mean size. Its outer atoms shift off their symmetric places, in patterns that lie within 0.02 eV a cell of one another. The film is taken to be this form of the crystal, though it may grow in another, or be amorphous.", "series": ["Thermal ALD on tetragonal WSi₂(112) with SiH3CH3, in which the metal's precursor changes", "Thermal ALD on tetragonal WSi₂(112) from WCl6, in which the co-reactant changes", "Thermal ALD from WCl6 and SiH3CH3, in which the film or its face changes"], "conditions": "WCl6 at 10 Pa for 2 s, then SiH3CH3 at 100 Pa for 10 s, each followed by 5 s in vacuum.", "method": {"slab": "The slab was cut from the crystal at rev-vdW-DF2's lattice (a = 3.226, c = 7.858 Å), and is 8.4 Å thick, with its lowest 57% of atoms held and Si outermost. In rev-vdW-DF2 it had the lowest surface energy of 19 endings of 9 low-index faces that aren't polar, each in its smallest cell, at chemical potentials midway between those of the film's equilibria with its two neighbouring solids.", "dft": "Plane-wave PAW DFT in our DFT code. Each adsorbed fragment and each step was calculated alone on a slab about 11 to 14 Å wide. Learned potentials proposed poses and paths, and rev-vdW-DF2 gave the structures and the adsorbates' harmonic vibrations. r²SCAN+rVV10, optB88-vdW and RPBE are single points on those. optB88-vdW is close kin to rev-vdW-DF2, so their agreement shows little. RPBE has no dispersion, and can leave a molecule unbound on those structures, which acts as a false barrier to its landing, so its kinetics means little for bulky precursors.", "network": "The steps were listed by rule: the loss of each ligand, the scissions of small fragments, chosen transfers of H and of ligands, and the ways to volatile products. A step outside that list may be faster. A metal complex or silane that any of our cycles doses is taken only in the pose in which it lands, even where a step makes it on the face. Some have a form that is lower by 0.2 to about 2 eV, so such a step can be far too slow. No step here joins C* to C2*, which can matter. ", "rates": "Harmonic transition-state theory, on the adsorbates' own modes less a saddle's lowest, with those under 50 cm⁻¹ raised to that, and ideal gases with their full entropy. There's no tunnelling, and equivalent paths count once. Diffusion and a molecule's landing in its adsorbed state are assumed to have no barrier. An atom joins or leaves a solid, with no barrier, as a bare adatom. On a flat face a lone one usually lies well above the solid, so the last ligand may leave more easily at a real step or island. A metal atom can also do so with one of the face's O, as at a kink, and in a further run with one halogen. Either can give etching, which may or may not be real. Where DFT's layers of a compound film's own elements, or of Al or Zn, gather into islands, atoms also pass straight between those and the solids, which can speed etching as well as growth, though a step's values are a lone adatom's. Other atoms first have to leave theirs.", "simulation": "Our own mean-field rate equations, with 15 sites a nm² and nothing fitted to measurements, ran from the clean face for up to 100 cycles. Residues can go on building up for thousands, so even a growth that isn't marked as still changing may later fall, or stop. By-products never return, one with a metal, Si or B but no C or H leaves no faster than its vapour pressure in that functional allows (where it isn't also a reactant, and the calculated solids and 100 Pa of O2 can make it up; RPBE's is often many powers of ten above the others', and can give false etching), and the face keeps its structure. In a cycle, residues stay on top and block the face, and a solid that their chemical potentials favour is only noted. The precursor was also run by itself, on the steps that all its cycles on this face share, and once more with its metal's carbides, nitrides, oxides and phosphides free to grow and one atomic layer of the film within reach. Any carbon of its own can also become graphite, with no barrier, in a third such run, and in no other. In those three its own O, and its N except on a nitride, are crowded as its other fragments are. No other solid has a surface of its own, so the model can miss the growth of an oxide that ends a real window. The cycles ended sooner only where they repeated exactly, or were very slow to integrate. Any others are marked as still changing if their deposit varied by over 5% plus 0.005 atoms a nm² in the last 30, unless they swing. A swing's mean can depend on the time steps. The metal and each calculated compound of the film's two elements can grow, with no barrier to nucleation or to mixing, though a bare metal atom reaches a compound only through its pure solid, and one atomic layer of the earlier film can react in each cycle, or in the whole of a reactant's run by itself. Many windows rest on that depth. Si or B that nothing takes up stays adsorbed, so its dose limits itself by assumption. Bare foreign adatoms that are under 1e-20 a site name no solid, unless the face also holds islands of them, or bare carbon chains.", "crowding": "A fragment's binding weakens as in DFT's layers of it, or of one with the same two or more atoms other than H, and steeply beyond the densest, which a small cell can make too sharp for a large ligand. Any other, and NH3, is raised by the layer's spreading pressure times its van der Waals footprint, and if it's volatile by at most its binding. Any attraction in DFT's layers is left out, unless single atoms gather into islands. A gas with a calculated vapour pressure counts as volatile above 1e-4 Pa, a sharp switch that can itself start or stop the growth. Only this cycle's own layers lend their curves, so another cycle on this face may crowd the same fragment differently. A molecule that may lie on top of the layer takes almost no room, so one that evaporates slowly can pile up past a layer. A metal complex's saddle is raised as its reactants are, and any other by the mean of its two sides. There are no hydrogen bonds between unlike species, so NH3 and H2O are hindered too much. In 5678 of our rev-vdW-DF2 calculations of a fragment or a saddle in a layer of another, made after this rule was chosen, the mean rise was 0.52 eV, and 0.80 eV by this rule, whose mean error was 0.50 eV (77% of the rises' mean size). 40% of those layers were of O, CO, Cl or F, and 75% on pure metals. A full layer can jam, since a step's products need their whole size in it, which can give a false lack of growth. Growth can be very sensitive to those sizes: making one residue 7% smaller cut one cycle's a hundredfold, and giving fragments that differ only in H their own sizes, in place of one, moved some onsets by over 200 K, in several functionals alike. The model also assumes that H crowds only H, that bare metal atoms crowd only each other, that a co-reactant's own O, N, halogen, Si, B, Al or Zn species crowd only each other (but for O beside a halide or oxide precursor), and that all the rest crowd each other. In DFT's layers those groups do crowd each other. The assumption stands in for a real layer's defects and for reactions on top of it, so the groups' amounts can add up to more than a real face holds. One further run has a single group."}, "checks_against_measurements": ["This model missed our pass mark against published processes (70% of each outcome right, and temperatures within 50 K, better than guessing their median and 75% in order). So did an earlier version, whose cases guided its changes. It ran at its own doses, on flat faces, and is fitted to no case, but wasn't built blind to any. Growth counted, self-limited or not, at any temperature that the paper tried, unless one foreign solid stayed favoured. The figures are rev-vdW-DF2's. Its new cases are too few for a pass. Of 6 processes that grew the metal, it grew it in 3, but all of those are just old cases with one more dose. In 6 that grew an oxide or a nitride, it grew no metal, but nothing else either. For 7 precursors, its temperatures of decomposition were a mean 219 K from the published ones (42% of the absolute temperature; +162 K with its sign), or 120 K (23%; +40 K) if their carbon can become graphite, against 85 K for guessing their median. Many of the published ones are only upper bounds, and one is disputed. On the old cases, which are no test of the changes, it grew the metal in 19 of the 24 that did (RPBE in 4, and rev-vdW-DF2 in 2 if every adsorbate crowds every other), and wrongly in 3 of the 11 that didn't. It was off by 78 K (16%; +58 K) in 18 lowest reported temperatures of growth, against 47 K for guessing, and by 267 K (50%; +255 K) in 8 of decomposition, or 126 K (24%; +37 K) with graphite, against 86 K. Temperatures outside 50 to 650 °C count as those ends, and without graphite 9 of the 15 precursors didn't decompose below 650 °C. Most of the processes that grew the metal burn the ligands of Ru, Rh or Ir, and none confirms the model's growth from a chloride, or of a silicide or an aluminide.", "Against the tabulated enthalpies of 26 whole reactions of 12 precursors (halides, carbonyls and RuO₄), for each molecule of precursor, the mean absolute error was 1.57 eV (47% of the mean size) in rev-vdW-DF2, 1.59 (47%) in r²SCAN+rVV10, 1.94 (57%) in optB88-vdW and 1.76 (52%) in RPBE. Every one was too far uphill in every method, so the methods' spread doesn't show this error. VASP repeated three of them in all but RPBE, and was a further 0.05 to 0.36 eV uphill (2% to 13% of the error). In rev-vdW-DF2, 93 differences between them of over 0.3 eV (5.1 on average) were 15% off, and 95% had the right sign. So rev-vdW-DF2 missed our pass mark (0.5 eV and 15%). For 3 that burn two precursors' ligands, the mean absolute error was 5.53 eV (8.9% of the mean size) in rev-vdW-DF2, 4.46 (7.1%) in r²SCAN+rVV10, 5.67 (9.1%) in optB88-vdW and 4.88 (7.8%) in RPBE. So rev-vdW-DF2 missed our pass mark (the same).", "Against 15 barriers of small molecules on Ru, Rh, Ir and NiAl, derived from measurements (three are those of functionals that match molecular beams, one of them RPBE), the mean absolute error was 0.41 eV (46% of the mean size) in rev-vdW-DF2, 0.50 (55%) in r²SCAN+rVV10, 0.35 (39%) in optB88-vdW and 0.16 (18%) in RPBE. On average rev-vdW-DF2 put the 7 from the gas 0.56 eV (77%) too low, the 5 splittings on the surface 0.29 eV (31%) too low and the 3 recombinations 0.28 eV (22%) too high. In rev-vdW-DF2, 29 differences between them of over 0.2 eV (0.87 on average) were 58% off, and 86% had the right sign. So rev-vdW-DF2 missed our pass mark (0.2 eV and 25%, with differences under 50% off and 85% right in sign). RPBE met it. Trends between faces are barely tested. No measured case had a halogen, a precursor or a large ligand, or was on Mo or a silicide.", "Against 9 binding energies of H, O and small molecules on Ru, Rh and Ir, derived from measurements, the mean absolute error was 0.33 eV (29% of the mean size) in rev-vdW-DF2, 0.49 (43%) in r²SCAN+rVV10, 0.33 (29%) in optB88-vdW and 0.29 (25%) in RPBE. In rev-vdW-DF2, all of them were too strong. RPBE's error is mostly that of NH₃ and two alkanes, which it binds too weakly or not at all. In rev-vdW-DF2, 7 differences between them of over 0.2 eV (0.61 on average) were 25% off, and 100% had the right sign. So rev-vdW-DF2 missed our pass mark (0.2 eV and 25%, with differences under 50% off and 85% right in sign). Trends between faces are barely tested. No measured case had a halogen, a precursor or a large ligand, or was on Mo or a compound."], "this_network": {"fragments": 50, "steps": {"with a saddle": 67, "with no saddle on their lowest proposed path": 4, "with an estimated top": 4, "dropped, since a fragment of theirs falls apart by itself": 1}, "layers": 12}, "how_steps_are_given": "Each functional's list is the reaction energy and the barrier (electronic, in eV), and log10 of the rate constant per second at 200, 300 and 400 °C. All are for the bare face, and count from reactants that lie apart, so crowding changes them. A rate is the constant times each reactant's coverage, and a landing's is for one site at its dose's pressure. The bonds and the prefactor are rev-vdW-DF2's, and the prefactor goes with the electronic barrier at 300 °C. The lists of fastest steps rank only scissions, chosen transfers and desorption, and not additions or most other reverse steps, which may be faster.", "cycle": {"simulation": "rev-vdW-DF2's at 375 °C", "outcome": "self-limited growth; a dose converts or removes nearly all of the main solid within reach, so the amounts may depend on that assumed depth", "its last cycle's balance for each W atom, to two figures, without traces but with side reactions, which an endless supply of gas can make huge": "28 WCl6(g) + 16 SiH3CH3(g) → WSi2(s) + 26 WCl5(g) + 1.2 WCl4(g) + 0.11 SiCl3CH3(g) + 1.6 SiCl4(g) + 12 SiCl2(g) + 0.63 C2H4(g) + 5.3 C2H2(g) + Cl2(g) + 35 H2(g) + 4.2 CH3(g) + 0.53 HCl(g)", "doubt": "For its gases to leave at 375 °C, the model's crowding has to weaken their binding: WCl4's by at least 3.0 eV and Cl2's by at least 2.7 eV. On a real face they may stay, or react in another way.", "route": "One closed route along that cycle's net flows, for one unit of WSi2. Others run beside it, so its net reaction needn't be the balance.", "net": {"reaction": "WCl6(g) + 5 SiH3CH3(g) → WSi2(s) + 3 SiCl2(g) + 5/2 C2H2(g) + 25/2 H2(g)", "electronic energy, and free energy at 200, 300 and 400 °C with each gas at 1 bar, in eV": {"rev-vdW-DF2": [9.36, 0.76, -0.72, -2.23], "r²SCAN+rVV10": [11.04, 2.43, 0.95, -0.55], "optB88-vdW": [9.86, 1.26, -0.22, -1.73], "RPBE": [9.3, 0.7, -0.78, -2.29]}, "agreement": "The functionals disagree on the sign at 300 °C, where they differ by up to 1.73 eV, or 259% of its mean size.", "by_other_methods": {"about": "Enthalpy at 298 K, partly from measurement. The gases and the solid's free atoms are in each method, in Gaussians, with rev-vdW-DF2's vibrations. The atoms condense by their elements' measured enthalpies of sublimation (CRC Handbook, 2000), and a compound forms from its elements in rev-vdW-DF2. It has no spin–orbit coupling, whose lowering of a heavy atom would put deposition further downhill. No rate or simulation uses it. Against the tabulated enthalpies of 12 reductions of gaseous halides and oxides by H₂, the mean absolute error was 0.46 eV (20% of the mean size) in ωB97M-V, 0.55 (23%) in ωB97M(2) and 0.35 (15%) in CCSD(T). So ωB97M-V missed our pass mark (0.5 eV and 15%). On the 26 reactions by which the slabs' methods were checked, the mean absolute error was 0.72 eV (21% of the mean size) in ωB97M-V, 0.85 (25%) in ωB97M(2) and 0.32 (9.4%) in CCSD(T). On the 3 that burn ligands, the mean absolute error was 1.68 eV (2.7% of the mean size) in ωB97M-V, 1.68 (2.7%) in ωB97M(2) and 0.32 (2.1%) in CCSD(T) (on the 1 that gave a value). No scored case had Rh or Ir.", "enthalpy_at_25_°C_eV": {"CCSD(T)": 7.16, "ωB97M-V": 7.16, "ωB97M(2)": 8.05}}}, "doses": [{"dose": "WCl6", "sum": "WCl6(g) + 3 Si* → W(s) + 3 SiCl2(g)", "steps": [{"step": "WCl6(g) → WCl6*", "rev-vdW-DF2": [-2.27, 0.0, 3.6, 3.6, 3.5], "r²SCAN+rVV10": [-2.83, 0.0, 3.6, 3.6, 3.5], "optB88-vdW": [-2.41, 0.0, 3.6, 3.6, 3.5], "RPBE": [-1.3, 0.0, 3.6, 3.6, 3.5]}, {"step": "WCl6* → WCl5* + Cl*", "rev-vdW-DF2": [-1.6, 0.03, 12.2, 12.3, 12.3], "r²SCAN+rVV10": [-1.64, 0.01, 12.4, 12.4, 12.4], "optB88-vdW": [-1.46, 0.02, 12.3, 12.4, 12.4], "RPBE": [-1.09, 0.0, 12.9, 12.9, 12.8], "bonds_at_the_saddle": "W–Cl 3.24 Å", "log10_prefactor": 12.5}, {"step": "WCl5* → WCl2* + 3 Cl*", "note": "In DFT further bonds parted beyond its top. No minimum was found for WCl4*, whose pieces stand for it.", "rev-vdW-DF2": [-3.22, 0.1, 11.9, 12.1, 12.2], "r²SCAN+rVV10": [-3.45, 0.07, 12.1, 12.3, 12.4], "optB88-vdW": [-3.14, 0.08, 12.0, 12.2, 12.3], "RPBE": [-3.73, 0.0, 13.0, 13.1, 13.1], "bonds_at_the_saddle": "W–Cl 3.26 Å", "log10_prefactor": 12.9}, {"step": "WCl2* → WCl* + Cl*", "rev-vdW-DF2": [-0.38, 0.02, 12.2, 12.3, 12.3], "r²SCAN+rVV10": [-0.39, 0.02, 12.2, 12.3, 12.3], "optB88-vdW": [-0.41, 0.01, 12.4, 12.4, 12.4], "RPBE": [-0.55, 0.0, 12.8, 12.7, 12.7], "bonds_at_the_saddle": "W–Cl 2.98 Å", "log10_prefactor": 12.5}, {"step": "WCl* → W* + Cl*", "rev-vdW-DF2": [0.96, 1.38, -2.3, 0.3, 2.1], "r²SCAN+rVV10": [1.02, 1.53, -3.9, -1.0, 1.0], "optB88-vdW": [0.95, 1.37, -2.2, 0.3, 2.1], "RPBE": [0.99, 1.49, -3.5, -0.7, 1.2], "bonds_at_the_saddle": "W–Cl 3.04 Å", "log10_prefactor": 12.4}, {"step": "Cl* + Si* → SiCl*", "times": "3", "rev-vdW-DF2": [0.58, 0.9, 2.6, 4.3, 5.5], "r²SCAN+rVV10": [0.56, 0.95, 2.1, 3.9, 5.1], "optB88-vdW": [0.51, 0.86, 3.1, 4.7, 5.8], "RPBE": [0.59, 0.98, 1.8, 3.6, 4.9], "bonds_at_the_saddle": "Si–Cl 2.27 Å", "log10_prefactor": 12.2}, {"step": "SiCl* + Cl* → SiCl2*", "times": "3", "rev-vdW-DF2": [0.26, 0.55, 6.5, 7.6, 8.3], "r²SCAN+rVV10": [0.29, 0.65, 5.5, 6.7, 7.5], "optB88-vdW": [0.25, 0.57, 6.3, 7.4, 8.1], "RPBE": [0.37, 0.7, 5.0, 6.3, 7.2], "bonds_at_the_saddle": "Cl–Si 2.30 Å", "log10_prefactor": 12.4}, {"step": "SiCl2* → SiCl2(g)", "times": "3", "rev-vdW-DF2": [2.21, 2.21, -5.4, -1.5, 1.2], "r²SCAN+rVV10": [2.61, 2.61, -9.7, -5.1, -1.8], "optB88-vdW": [2.17, 2.17, -5.0, -1.2, 1.4], "RPBE": [1.48, 1.48, 2.4, 4.9, 6.7], "log10_prefactor": 17.9}, {"step": "W* → W(s)", "reaction_energy_eV": {"rev-vdW-DF2": -1.45, "r²SCAN+rVV10": -1.53, "optB88-vdW": -1.44, "RPBE": -1.31}}]}, {"dose": "SiH3CH3", "sum": "W(s) + 5 SiH3CH3(g) → WSi2(s) + 5/2 C2H2(g) + 25/2 H2(g) + 3 Si*", "steps": [{"step": "SiH3CH3(g) → SiH3CH3*", "times": "5", "rev-vdW-DF2": [-0.31, 0.0, 5.1, 5.0, 5.0], "r²SCAN+rVV10": [-0.32, 0.0, 5.1, 5.0, 5.0], "optB88-vdW": [-0.38, 0.0, 5.1, 5.0, 5.0], "RPBE": [0.15, 0.15, 1.4, 1.9, 2.3]}, {"step": "SiH3CH3* → SiH2CH3* + H*", "times": "5", "rev-vdW-DF2": [-1.17, 0.33, 8.8, 9.3, 9.6], "r²SCAN+rVV10": [-1.35, 0.34, 8.8, 9.2, 9.5], "optB88-vdW": [-1.15, 0.42, 7.9, 8.5, 8.9], "RPBE": [-1.19, 0.47, 7.3, 8.0, 8.5], "bonds_at_the_saddle": "Si–H 1.67 Å", "log10_prefactor": 12.2}, {"step": "SiH2CH3* → SiHCH3* + H*", "times": "5", "rev-vdW-DF2": [-0.41, 0.22, 9.5, 9.8, 10.1], "r²SCAN+rVV10": [-0.54, 0.14, 10.4, 10.6, 10.8], "optB88-vdW": [-0.32, 0.35, 8.1, 8.7, 9.1], "RPBE": [-0.21, 0.46, 7.0, 7.8, 8.3], "bonds_at_the_saddle": "Si–H 2.00 Å", "log10_prefactor": 11.8}, {"step": "SiHCH3* → SiCH3* + H*", "times": "5", "rev-vdW-DF2": [-0.24, 0.51, 7.9, 8.8, 9.4], "r²SCAN+rVV10": [-0.3, 0.58, 7.2, 8.2, 8.9], "optB88-vdW": [-0.22, 0.56, 7.4, 8.4, 9.1], "RPBE": [-0.31, 0.53, 7.7, 8.6, 9.3], "bonds_at_the_saddle": "Si–H 2.03 Å", "log10_prefactor": 13.3}, {"step": "SiCH3* → CH3* + Si*", "times": "5", "rev-vdW-DF2": [-0.43, 1.08, 1.8, 3.8, 5.1], "r²SCAN+rVV10": [-0.38, 1.18, 0.7, 2.9, 4.4], "optB88-vdW": [-0.36, 1.18, 0.8, 2.9, 4.4], "RPBE": [-0.43, 1.13, 1.3, 3.4, 4.8], "bonds_at_the_saddle": "C–Si 2.09 Å", "log10_prefactor": 13.3}, {"step": "CH3* → CH2* + H*", "times": "5", "rev-vdW-DF2": [0.41, 1.54, -2.8, -0.2, 1.7], "r²SCAN+rVV10": [0.34, 1.56, -3.0, -0.4, 1.5], "optB88-vdW": [0.42, 1.62, -3.7, -0.9, 1.1], "RPBE": [0.57, 1.78, -5.4, -2.3, -0.1], "bonds_at_the_saddle": "C–H 1.68 Å", "log10_prefactor": 13.4}, {"step": "CH2* → CH* + H*", "times": "5", "rev-vdW-DF2": [-0.35, 0.73, 6.6, 7.7, 8.5], "r²SCAN+rVV10": [-0.39, 0.85, 5.3, 6.7, 7.6], "optB88-vdW": [-0.37, 0.77, 6.1, 7.3, 8.2], "RPBE": [-0.31, 0.82, 5.6, 7.0, 7.9], "bonds_at_the_saddle": "C–H 1.62 Å", "log10_prefactor": 14.1}, {"step": "2 CH* → C2H2*", "times": "5/2", "rev-vdW-DF2": [0.7, 1.67, -4.5, -1.4, 0.7], "r²SCAN+rVV10": [0.74, 1.79, -5.8, -2.5, -0.2], "optB88-vdW": [0.75, 1.7, -4.8, -1.7, 0.5], "RPBE": [0.67, 1.67, -4.5, -1.4, 0.8], "bonds_at_the_saddle": "C–C 2.19 Å", "log10_prefactor": 13.3}, {"step": "C2H2* → C2H2(g)", "times": "5/2", "rev-vdW-DF2": [2.27, 2.27, -6.2, -2.1, 0.8], "r²SCAN+rVV10": [2.56, 2.56, -9.2, -4.6, -1.3], "optB88-vdW": [2.17, 2.17, -5.1, -1.2, 1.6], "RPBE": [1.59, 1.59, 1.2, 4.0, 5.9], "log10_prefactor": 17.9}, {"step": "1/2 W(s) + Si* → 1/2 WSi2(s)", "times": "2", "reaction_energy_eV": {"rev-vdW-DF2": -0.52, "r²SCAN+rVV10": -0.62, "optB88-vdW": -0.48, "RPBE": -0.51}}, {"step": "2 H* → H2*", "times": "25/2", "rev-vdW-DF2": [1.08, 1.73, -4.5, -1.4, 0.8], "r²SCAN+rVV10": [1.31, 1.92, -6.5, -3.0, -0.6], "optB88-vdW": [1.08, 1.8, -5.2, -2.0, 0.3], "RPBE": [1.06, 1.8, -5.1, -1.9, 0.3], "bonds_at_the_saddle": "H–H 0.95 Å", "log10_prefactor": 13.8}, {"step": "H2* → H2(g)", "times": "25/2", "rev-vdW-DF2": [0.06, 0.06, 11.3, 11.2, 11.2], "r²SCAN+rVV10": [0.06, 0.06, 11.4, 11.3, 11.2], "optB88-vdW": [0.08, 0.08, 11.1, 11.1, 11.1], "RPBE": [-0.02, 0.0, 12.2, 12.0, 11.8], "log10_prefactor": 11.8}]}]}, "competing_reactions": {"fastest_steps_of_each_reactant_and_ligand": {"WCl6*": [{"step": "WCl6* → WCl5* + Cl*", "values": "as above"}, {"step": "WCl6* + SiH3* → WCl5* + SiH3Cl*", "note": "Its lowest proposed path had no saddle. Any further barrier is the height of a pose on that path over the lowest one.", "rev-vdW-DF2": [-0.33, 0.17, 9.2, 9.5, 9.7], "r²SCAN+rVV10": [-0.21, 0.11, 9.8, 10.0, 10.1], "optB88-vdW": [-0.19, 0.28, 8.0, 8.5, 8.8], "RPBE": [0.21, 0.29, 7.9, 8.4, 8.7], "log10_prefactor": 11.0}, {"step": "WCl6* + Si* → WCl5* + SiCl*", "rev-vdW-DF2": [-1.02, 0.76, 4.7, 6.1, 7.1], "r²SCAN+rVV10": [-1.08, 0.78, 4.5, 6.0, 7.0], "optB88-vdW": [-0.95, 0.7, 5.4, 6.7, 7.6], "RPBE": [-0.5, 0.72, 5.1, 6.5, 7.4], "bonds_at_the_saddle": "W–Cl 4.19 Å, Cl–Si 2.25 Å", "log10_prefactor": 12.8}, {"step": "WCl6* → WCl6(g)", "rev-vdW-DF2": [2.27, 2.27, -7.6, -3.6, -0.8], "r²SCAN+rVV10": [2.83, 2.83, -13.6, -8.5, -5.0], "optB88-vdW": [2.41, 2.41, -9.2, -4.9, -1.9], "RPBE": [1.3, 1.3, 2.7, 4.9, 6.4], "log10_prefactor": 16.3}], "SiH3CH3*": [{"step": "SiH3CH3* → SiH3CH3(g)", "rev-vdW-DF2": [0.31, 0.31, 11.8, 12.2, 12.4], "r²SCAN+rVV10": [0.32, 0.32, 11.7, 12.1, 12.4], "optB88-vdW": [0.38, 0.38, 11.1, 11.6, 11.9], "RPBE": [-0.15, 0.0, 13.0, 13.1, 13.1], "log10_prefactor": 14.9}, {"step": "SiH3CH3* → SiH2CH3* + H*", "values": "as above"}, {"step": "SiH3CH3* → SiH3* + CH3*", "rev-vdW-DF2": [-1.2, 1.21, -1.5, 0.7, 2.2], "r²SCAN+rVV10": [-1.36, 1.19, -1.2, 0.9, 2.4], "optB88-vdW": [-1.17, 1.32, -2.7, -0.3, 1.4], "RPBE": [-1.19, 1.45, -4.0, -1.4, 0.4], "bonds_at_the_saddle": "C–Si 2.21 Å", "log10_prefactor": 11.3}]}, "the_precursor_alone": {"about": "One dose and purge of the precursor on the clean face at 400 °C, in rev-vdW-DF2's simulation.", "gases_given_off_less_taken_up_per_nm2": {"WCl6(g)": -40, "WCl5(g)": 37, "SiCl2(g)": 6.7, "Cl2(g)": 4.3, "SiCl4(g)": 3.3, "WCl4(g)": 2.8}, "left_on_each_nm2": {"Cl*": 8.0}, "doubt": "For its gases to leave at 400 °C, the model's crowding has to weaken their binding: Cl2's by at least 2.6 eV and WCl4's by at least 2.9 eV. On a real face they may stay, or react in another way.", "one_of_its_routes": "WCl6(g) → WCl5(g) + 1/2 Cl2(g)", "steps": [{"step": "WCl6(g) → WCl6*", "values": "as above"}, {"step": "WCl6* → WCl5* + Cl*", "values": "as above"}, {"step": "WCl5* → WCl5(g)", "rev-vdW-DF2": [2.9, 2.9, -11.9, -6.7, -3.0], "r²SCAN+rVV10": [3.2, 3.2, -15.0, -9.3, -5.3], "optB88-vdW": [2.88, 2.88, -11.7, -6.5, -2.9], "RPBE": [1.32, 1.32, 5.0, 7.2, 8.8], "log10_prefactor": 18.8}, {"step": "2 Cl* → Cl2(g)", "times": "1/2", "note": "No minimum was found for Cl2*, whose pieces stand for it.", "rev-vdW-DF2": [4.8, 4.8, -35.3, -26.5, -20.4], "r²SCAN+rVV10": [5.24, 5.24, -40.0, -30.4, -23.7], "optB88-vdW": [4.87, 4.87, -36.0, -27.1, -20.9], "RPBE": [4.39, 4.39, -30.9, -22.9, -17.3], "log10_prefactor": 15.7}]}, "by_thermodynamics": {"about": "Each reactant's most favourable overall reaction by itself or with the film, whatever its rate, among the calculated solids and this network's gases, by rev-vdW-DF2's free energy at 300 °C.", "WCl6": {"reaction": "3/4 WSi2(s) + WCl6(g) → 7/4 W(s) + 3/2 SiCl4(g)", "electronic energy, and free energy at 200, 300 and 400 °C with each gas at 1 bar, in eV": {"rev-vdW-DF2": [-2.45, -2.86, -2.95, -3.03], "r²SCAN+rVV10": [-2.82, -3.24, -3.32, -3.4], "optB88-vdW": [-2.51, -2.92, -3.01, -3.09], "RPBE": [-2.68, -3.1, -3.18, -3.26]}, "agreement": "The functionals agree on the sign at 300 °C, where they differ by up to 0.37 eV, or 12% of its mean size."}, "SiH3CH3": {"reaction": "SiH3CH3(g) → SiC(s) + 3 H2(g)", "electronic energy, and free energy at 200, 300 and 400 °C with each gas at 1 bar, in eV": {"rev-vdW-DF2": [-0.01, -1.2, -1.38, -1.57], "r²SCAN+rVV10": [0.08, -1.11, -1.29, -1.48], "optB88-vdW": [0.03, -1.17, -1.35, -1.53], "RPBE": [0.6, -0.59, -0.77, -0.96]}, "agreement": "The functionals agree on the sign at 300 °C, where they differ by up to 0.61 eV, or 51% of its mean size."}}, "decomposition_in_the_gas": {"method": "Single points in Gaussian bases in our DFT code, on PBE0-D3(BJ) structures, for the single steps that a search with the learned potential OrbMol-v2 found likeliest. Saddles have transition-state theory's rates, and bonds that break without one a ceiling, from rejoining at every collision. The rates are for 10 Pa of the vapour in 100 Pa of N2, and are forward ones alone, so less is lost where the products rejoin. Surfaces, chains and routes of several steps aren't counted, and can be far faster. Against 5 measured rates of silanes' and aluminium alkyls' eliminations at high pressure, the rates were off by a mean factor of 18.1 in ωB97M-V, 19.8 in PBE0-D3(BJ) and 86.0 in r²SCAN-D4. As free-energy barriers, in ωB97M-V, 8 differences between them of over 0.2 eV (0.68 on average) were 29% off, and 100% had the right sign. So ωB97M-V missed our pass mark (tenfold, with differences under 50% off and 85% right in sign). No transition metal's rate was checked, nor the slowing at low pressure. These rates aren't in the simulation.", "WCl6": {"fastest_at_400_°C": "WCl6 → WCl5 + Cl", "log10 of a ceiling on the calculated channels' forward rate per second at 200, 300 and 400 °C": {"ωB97M-V": [-2.4, 0.5, 2.3], "PBE0-D3(BJ)": [-5.5, -1.7, 0.7], "r²SCAN-D4": [-8.5, -4.0, -1.0], "ωB97M(2)": [-4.7, -1.1, 1.1], "CCSD(T)": [-3.7, -0.4, 1.6]}}, "SiH3CH3": {"fastest_at_400_°C": "SiH3CH3 → SiHCH3 + H2", "doubts": ["This molecule is one of the check's. At 915 °C and high pressure, ωB97M-V's rate for single molecules is 1.8 times too slow."], "log10 of the calculated channels' forward rate per second at 200, 300 and 400 °C": {"ωB97M-V": [-14.1, -9.2, -5.7], "PBE0-D3(BJ)": [-12.9, -8.2, -4.9], "r²SCAN-D4": [-12.6, -7.9, -4.7], "ωB97M(2)": [-15.1, -10.0, -6.4], "CCSD(T)": [-14.6, -9.5, -6.0]}}}}, "simulated_growth": {"about": "Simulated every 25 °C. Growth is the metal's atoms a nm² in the last cycle, and counts from 0.15. It's unlimited, as in chemical vapour deposition, if it's over 30 or if a dose of the precursor by itself still deposits over a quarter as much after 200 to 1,900 s of it, on the shared steps, which lack any traps or routes that this cycle's add. That deposit may then still be changing, by tenfold or more. What one reactant deposits otherwise is named at about that share, and etching is a net loss of the metal. Such rates assume an endless supply of gas. Self-limited growth needn't be saturated, since the cycle may clear the residues that stop a reactant by itself. A window is where growth is self-limited, the metal's share of the deposit is within 9 at.% of the film's, the precursor doesn't go on depositing with its residues, and no foreign solid is named. One is named only if it's favoured at the end of every dose (in unlimited growth, of the precursor's), among the elements and the incomplete set of compounds, nearly all binary, that were calculated. The face also has to hold over one atom a nm² of each of its foreign elements, even if only in whole ligands, so a solid may be favoured within a window too. Of several, the one that gains most for each of its atoms is named, though another may be more stable. Where the cycles swing, and no solid passes that test in all of them, one that passes it in over half of them is named. All four functionals put every checked deposition from a halide, a carbonyl or RuO4 too far uphill, by about half of its enthalpy's mean size, so a lack of growth, or etching, may be false even where they agree.", "doubt": "Up to 400 °C the film is etched as WCl5 in only some functionals (325 °C in RPBE), so that may be their error. Up to 400 °C the film is etched as WCl4 in only some functionals (350 to 400 °C in RPBE), so that may be their error. Whether the film grows up to 400 °C in rev-vdW-DF2 is reversed if a metal atom can join or leave the film with one halogen, as at a kink. In rev-vdW-DF2 at 300 to 400 °C a dose converts or removes nearly all of the main solid in the one layer within reach, so with a deeper reach it might go on. Near or below the simulated amounts of CHC*, Cl* and Si*, DFT's layers rebuild the face or react, so their saturation is unsure, and a real face may go on reacting. Whether rev-vdW-DF2 has a window rests on which adsorbates are assumed to crowd each other.", "rev-vdW-DF2": {"outcomes": {"50 °C": "no growth of WSi2, with solid WCl4 favoured", "75 °C": "no growth of WSi2, with solid WCl2 favoured", "100 °C": "no growth of WSi2, with solid WCl3 favoured", "125 °C": "no growth of WSi2, with solid C favoured", "150 °C": "no growth of WSi2, with solid WC favoured", "175 to 225 °C": "no growth of WSi2, with solid C favoured", "250 to 275 °C": "no growth of WSi2", "300 to 325 °C": "no growth of WSi2; a dose converts or removes nearly all of the main solid within reach, so the amounts may depend on that assumed depth", "350 to 375 °C": "self-limited growth; a dose converts or removes nearly all of the main solid within reach, so the amounts may depend on that assumed depth", "400 to 500 °C": "self-limited growth, with solid C favoured; a dose converts or removes nearly all of the main solid within reach, so the amounts may depend on that assumed depth", "525 to 650 °C": "etching; a dose converts or removes nearly all of the main solid within reach, so the amounts may depend on that assumed depth"}, "°C": [100, 150, 200, 250, 300, 350, 400], "W in a cycle": [0, 0, 0, 0, 0, 0.63, 2.5], "Si in a cycle": [0, 0, 0, 0, 0, 1.3, 5.1], "W from the precursor alone": [0, 0, 0, 0, 0, -0.0059, -0.21], "where_the_film_loses_almost_only_Si,_which_can't_last": "50 to 75 °C", "at_325_°C_where_the_cycles_give_no_growth": {"left_on_each_nm2": {"CH3*": 4.0, "Si*": 3.2, "H*": 2.5, "SiCH3*": 1.0}, "most_limiting_step": "2 H* → H2*, in the dose and purge of SiH3CH3. Its barrier on the bare face is 1.73 eV. Made ten times faster both ways, it raises the growth a few cycles later from 0.00045 to 0.29, the most of 51 tried that pile up no residue. Over the last 20 of 200 more cycles the mean growth is 0.29 with that haste, and 0.00045 without."}}, "r²SCAN+rVV10": {"outcomes": {"50 °C": "no growth of WSi2, with solid WCl3 favoured", "75 °C": "no growth of WSi2, with solid WCl4 favoured", "100 °C": "no growth of WSi2, with solid WCl3 favoured", "125 °C": "no growth of WSi2, with solid WCl4 favoured", "150 to 275 °C": "no growth of WSi2, with solid C favoured", "300 °C": "no growth of WSi2", "325 to 400 °C": "no growth of WSi2; a dose converts or removes nearly all of the main solid within reach, so the amounts may depend on that assumed depth", "425 °C": "self-limited growth; a dose converts or removes nearly all of the main solid within reach, so the amounts may depend on that assumed depth", "450 to 500 °C": "no growth of WSi2; a dose converts or removes nearly all of the main solid within reach, so the amounts may depend on that assumed depth", "525 °C": "no growth of WSi2, with solid C favoured; a dose converts or removes nearly all of the main solid within reach, so the amounts may depend on that assumed depth", "550 to 575 °C": "etching, with solid C favoured; a dose converts or removes nearly all of the main solid within reach, so the amounts may depend on that assumed depth", "600 to 650 °C": "etching; a dose converts or removes nearly all of the main solid within reach, so the amounts may depend on that assumed depth"}, "°C": [100, 150, 200, 250, 300, 350, 400], "W in a cycle": [0, 0, 0, 0, 0, 0, 0.05], "Si in a cycle": [-0.12, 0, 0, 0, 0, 0, 0.1], "W from the precursor alone": [0, 0, 0, 0, 0, 0, -0.024], "still_changing_in_the_last_cycle": "125 °C", "where_the_film_loses_almost_only_Si,_which_can't_last": "75 to 100 °C", "at_400_°C_where_the_cycles_give_no_growth": {"left_on_each_nm2": {"Si*": 12, "CH*": 2.3, "H*": 2.0, "CH3*": 0.88}, "most_limiting_step": "2 H* → H2*, in the dose and purge of SiH3CH3. Its barrier on the bare face is 1.92 eV. Made ten times faster both ways, it raises the growth a few cycles later from 0.05 to 0.27, the most of 42 tried that pile up no residue. Over the last 20 of 200 more cycles the mean growth is 0.27 with that haste, and 0.05 without."}}, "optB88-vdW": {"outcomes": {"50 °C": "no growth of WSi2", "75 to 150 °C": "no growth of WSi2, with solid WCl4 favoured", "175 °C": "no growth of WSi2, with solid WCl3 favoured", "200 to 225 °C": "no growth of WSi2, with solid WC favoured", "250 to 300 °C": "no growth of WSi2", "325 to 350 °C": "no growth of WSi2; a dose converts or removes nearly all of the main solid within reach, so the amounts may depend on that assumed depth", "375 to 525 °C": "self-limited growth; a dose converts or removes nearly all of the main solid within reach, so the amounts may depend on that assumed depth", "550 to 650 °C": "etching; a dose converts or removes nearly all of the main solid within reach, so the amounts may depend on that assumed depth"}, "°C": [100, 150, 200, 250, 300, 350, 400], "W in a cycle": [0, 0, 0, 0, 0, 0, 2.3], "Si in a cycle": [0, 0, 0, 0, 0, 0.0094, 4.7], "W from the precursor alone": [0, 0, 0, 0, 0, 0, -0.07], "still_changing_in_the_last_cycle": "75 °C", "at_350_°C_where_the_cycles_give_no_growth": {"left_on_each_nm2": {"Si*": 4.8, "CH3*": 4.2, "H*": 2.5, "SiCH3*": 1.8}, "most_limiting_step": "2 H* → H2*, in the dose and purge of SiH3CH3. Its barrier on the bare face is 1.80 eV. Made ten times faster both ways, it raises the growth a few cycles later from 0.0047 to 0.74, the most of 51 tried that pile up no residue. Over the last 20 of 200 more cycles the mean growth is 0.74 with that haste, and 0.0047 without."}}, "RPBE": {"outcomes": {"50 to 125 °C": "no growth of WSi2", "150 to 175 °C": "no growth of WSi2, with solid WCl2 favoured", "200 to 300 °C": "no growth of WSi2", "325 to 400 °C": "etching", "425 to 650 °C": "etching; a dose converts or removes nearly all of the main solid within reach, so the amounts may depend on that assumed depth"}, "°C": [100, 150, 200, 250, 300, 350, 400], "W in a cycle": [0, 0, 0, -0.0053, -0.1, -0.36, -2.1], "Si in a cycle": [-0.014, 0, 0, -0.011, -0.21, -0.72, -4.2], "W from the precursor alone": [0, 0, 0, 0, -0.045, "etches all within reach", "etches all within reach"], "where_the_film_loses_almost_only_Si,_which_can't_last": "100 to 125 °C", "at_300_°C_where_the_cycles_give_no_growth": {"left_on_each_nm2": {"Cl*": 4.7, "H*": 0.33}}}, "rev-vdW-DF2, if every adsorbate crowds every other": {"50 to 175 °C": "no growth of WSi2, with solid WCl4 favoured", "200 to 350 °C": "no growth of WSi2, with solid WCl3 favoured", "375 to 475 °C": "etching", "500 to 650 °C": "etching; a dose converts or removes nearly all of the main solid within reach, so the amounts may depend on that assumed depth"}, "rev-vdW-DF2, if a metal atom can join or leave the film with one halogen, as at a kink": {"50 °C": "no growth of WSi2", "75 to 100 °C": "etching", "125 to 375 °C": "etching; a dose converts or removes nearly all of the main solid within reach, so the amounts may depend on that assumed depth", "400 to 500 °C": "etching, with solid C favoured; a dose converts or removes nearly all of the main solid within reach, so the amounts may depend on that assumed depth", "525 to 650 °C": "etching; a dose converts or removes nearly all of the main solid within reach, so the amounts may depend on that assumed depth"}}, "one_simulated_cycle": {"about": "Cycle 4 of rev-vdW-DF2's simulation at 375 °C, on each nm². Only the largest amounts are given.", "doses": [{"dose": "WCl6", "gases_given_off_less_taken_up": {"WCl6(g)": -56, "WCl5(g)": 52, "SiCl2(g)": 21, "SiCl4(g)": 3.3, "WCl4(g)": 2.5, "Cl2(g)": 2.0, "C2H2(g)": 1.6}, "left_after_its_purge": {"Cl*": 9.0}, "change_in_solids": {"W(s)": 7.0, "WSi2(s)": -5.0}}, {"dose": "SiH3CH3", "gases_given_off_less_taken_up": {"H2(g)": 71, "SiH3CH3(g)": -32, "C2H2(g)": 9.1, "CH3(g)": 8.4, "SiCl2(g)": 3.6, "C2H4(g)": 1.2, "HCl(g)": 1.0}, "left_after_its_purge": {"Si*": 15, "CH*": 2.1, "CHC*": 0.56, "H*": 0.56}, "change_in_solids": {"W(s)": -7.0, "WSi2(s)": 7.0}}]}, "simulated_window_up_to_400_°C": {"rev-vdW-DF2": "350 to 375 °C", "r²SCAN+rVV10": "none", "optB88-vdW": "375 to 400 °C", "RPBE": "none", "agreement": "The functionals disagree on whether there is one.", "rev-vdW-DF2, if every adsorbate crowds every other": "none", "rev-vdW-DF2, if a metal atom can join or leave the film with one halogen, as at a kink": "none", "caveat": "Within rev-vdW-DF2's window, a long dose of the precursor by itself favours solid WCl3. It might go on decomposing on that solid, which the model can't show, so a real window may end far lower.", "solids_within_a_cycle": "At 375 °C rev-vdW-DF2 favours solid WCl3 after WCl6, by 0.11 eV an atom; and SiC after SiH3CH3, by 0.77 eV an atom. The model keeps such atoms on top, for another dose to remove, so a real film may be less pure, or that solid.", "self-limited growth, without the window's other conditions": {"rev-vdW-DF2": "350 to 400 °C", "r²SCAN+rVV10": "none", "optB88-vdW": "375 to 400 °C", "RPBE": "none"}}}